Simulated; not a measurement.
{"formula": "Al4SiC4", "space_group": "P6_3mc", "property": "shifts of the vibrations at Γ with pressure", "method": {"name": "harmonic modes at Γ, from force constants by perturbation theory in r²SCAN, in cells with 2% less and more volume, with the shape and atoms relaxed", "program": "The DFT code, with our own scripts for the modes and their slopes", "known_error": "In our tests on 14 insulators without moments, half of 62 measured slopes, all under 10 cm⁻¹ per GPa, were met within 0.4, and nine in ten within 1.1."}, "notes": ["A Grüneisen parameter is −d ln ν/d ln V, and a slope is that times the frequency over the bulk modulus, both at zero pressure and 0 K.", "In our tests, two codes' Grüneisen parameters differed by up to 0.15 for lines above 170 cm⁻¹, and mostly by up to 0.4 for those from 90 to 150, and none under 90 was compared. For a line near 90 cm⁻¹ that pressure softens fast, they were −5.9 and −4.4.", "Polar modes are taken at their transverse frequencies.", "The remaining notes are on the crystal's structure and ground state.", "The gap in r²SCAN is typically 20 to 30% too narrow, by our tests."], "caution": "The crystal's structure or ground state is in some doubt; see the notes after the results.", "values": {"highest_mode_slope_cm-1_per_GPa": 5.3, "highest_mode_gruneisen_parameter": 1.05, "least_gruneisen_parameter_of_modes_from_50_cm-1": -0.3, "modes": [{"frequency_cm-1": 85, "symmetry": "E2", "allowed_in": "Raman", "gruneisen_parameter": 0.2, "slope_cm-1_per_GPa": 0.1, "kinetic_energy_and_motion": "Al 56%, C 28%, Si 16%"}, {"frequency_cm-1": 103, "symmetry": "E2", "allowed_in": "Raman", "gruneisen_parameter": 0.1, "slope_cm-1_per_GPa": 0.0, "kinetic_energy_and_motion": "Al 67%, C 21%"}, {"frequency_cm-1": 151, "symmetry": "E1", "allowed_in": "Raman and infrared", "gruneisen_parameter": -0.3, "slope_cm-1_per_GPa": -0.2, "kinetic_energy_and_motion": "Al 74%, C 20%"}, {"frequency_cm-1": 172, "symmetry": "B1", "allowed_in": "neither Raman nor infrared", "gruneisen_parameter": 1.05, "slope_cm-1_per_GPa": 1.0, "kinetic_energy_and_motion": "Al 70%, C 20%"}, {"frequency_cm-1": 175, "symmetry": "B1", "allowed_in": "neither Raman nor infrared", "gruneisen_parameter": 1.81, "slope_cm-1_per_GPa": 1.8, "kinetic_energy_and_motion": "Al 51%, C 29%, Si 20%"}, {"frequency_cm-1": 196, "symmetry": "E1", "allowed_in": "Raman and infrared", "gruneisen_parameter": 0.51, "slope_cm-1_per_GPa": 0.6, "kinetic_energy_and_motion": "Si 42%, Al 29%, C 29%"}, {"frequency_cm-1": 212, "symmetry": "E2", "allowed_in": "Raman", "gruneisen_parameter": 0.07, "slope_cm-1_per_GPa": 0.1, "kinetic_energy_and_motion": "Si 38%, Al 34%, C 28%"}, {"frequency_cm-1": 276, "symmetry": "E2", "allowed_in": "Raman", "gruneisen_parameter": 1.27, "slope_cm-1_per_GPa": 1.9, "kinetic_energy_and_motion": "Al 84%, C 16%"}, {"frequency_cm-1": 282, "symmetry": "E1", "allowed_in": "Raman and infrared", "gruneisen_parameter": 1.01, "slope_cm-1_per_GPa": 1.6, "kinetic_energy_and_motion": "Al 75%, C 19%"}, {"frequency_cm-1": 292, "symmetry": "A1", "allowed_in": "Raman and infrared", "gruneisen_parameter": 1.13, "slope_cm-1_per_GPa": 1.8, "kinetic_energy_and_motion": "Al 78%, C 21%"}, {"frequency_cm-1": 292, "symmetry": "E1", "allowed_in": "Raman and infrared", "gruneisen_parameter": 1.12, "slope_cm-1_per_GPa": 1.8, "kinetic_energy_and_motion": "Al 88%"}, {"frequency_cm-1": 295, "symmetry": "E2", "allowed_in": "Raman", "gruneisen_parameter": 1.0, "slope_cm-1_per_GPa": 1.6, "kinetic_energy_and_motion": "Al 83%"}, {"frequency_cm-1": 318, "symmetry": "A1", "allowed_in": "Raman and infrared", "gruneisen_parameter": 1.72, "slope_cm-1_per_GPa": 3.0, "kinetic_energy_and_motion": "Al 63%, Si 20%, C 17%"}, {"frequency_cm-1": 363, "symmetry": "B1", "allowed_in": "neither Raman nor infrared", "gruneisen_parameter": 1.46, "slope_cm-1_per_GPa": 3.0, "kinetic_energy_and_motion": "Al 95%"}, {"frequency_cm-1": 409, "symmetry": "A1", "allowed_in": "Raman and infrared", "gruneisen_parameter": 0.9, "slope_cm-1_per_GPa": 2.0, "kinetic_energy_and_motion": "Al 61%, Si 25%"}, {"frequency_cm-1": 434, "symmetry": "B1", "allowed_in": "neither Raman nor infrared", "gruneisen_parameter": 1.04, "slope_cm-1_per_GPa": 2.5, "kinetic_energy_and_motion": "Al 49%, Si 34%, C 17%"}, {"frequency_cm-1": 476, "symmetry": "E1", "allowed_in": "Raman and infrared", "gruneisen_parameter": 2.37, "slope_cm-1_per_GPa": 6.3, "kinetic_energy_and_motion": "C 83%, Al 17%; stretches Al–C"}, {"frequency_cm-1": 476, "symmetry": "E2", "allowed_in": "Raman", "gruneisen_parameter": 2.36, "slope_cm-1_per_GPa": 6.3, "kinetic_energy_and_motion": "C 83%, Al 17%; stretches Al–C"}, {"frequency_cm-1": 536, "symmetry": "A1", "allowed_in": "Raman and infrared", "gruneisen_parameter": 1.0, "slope_cm-1_per_GPa": 3.0, "kinetic_energy_and_motion": "Al 69%, C 23%"}, {"frequency_cm-1": 537, "symmetry": "B1", "allowed_in": "neither Raman nor infrared", "gruneisen_parameter": 0.77, "slope_cm-1_per_GPa": 2.3, "kinetic_energy_and_motion": "Al 73%, C 16%"}, {"frequency_cm-1": 590, "symmetry": "A1", "allowed_in": "Raman and infrared", "gruneisen_parameter": 1.23, "slope_cm-1_per_GPa": 4.0, "kinetic_energy_and_motion": "C 60%, Al 36%; stretches Al–C"}, {"frequency_cm-1": 609, "symmetry": "E2", "allowed_in": "Raman", "gruneisen_parameter": 1.5, "slope_cm-1_per_GPa": 5.1, "kinetic_energy_and_motion": "C 69%, Si 30%; stretches Si–C"}, {"frequency_cm-1": 609, "symmetry": "E1", "allowed_in": "Raman and infrared", "gruneisen_parameter": 1.5, "slope_cm-1_per_GPa": 5.1, "kinetic_energy_and_motion": "C 69%, Si 30%; stretches Si–C"}, {"frequency_cm-1": 648, "symmetry": "B1", "allowed_in": "neither Raman nor infrared", "gruneisen_parameter": 1.06, "slope_cm-1_per_GPa": 3.8, "kinetic_energy_and_motion": "C 78%, Al 19%; stretches Al–C"}, {"frequency_cm-1": 746, "symmetry": "A1", "allowed_in": "Raman and infrared", "gruneisen_parameter": 1.11, "slope_cm-1_per_GPa": 4.6, "kinetic_energy_and_motion": "C 80%, Si 15%; stretches Al–C"}, {"frequency_cm-1": 784, "symmetry": "E2", "allowed_in": "Raman", "gruneisen_parameter": 1.26, "slope_cm-1_per_GPa": 5.5, "kinetic_energy_and_motion": "C 70%, Al 30%; stretches Al–C"}, {"frequency_cm-1": 784, "symmetry": "E1", "allowed_in": "Raman and infrared", "gruneisen_parameter": 1.26, "slope_cm-1_per_GPa": 5.5, "kinetic_energy_and_motion": "C 70%, Al 30%; stretches Al–C"}, {"frequency_cm-1": 805, "symmetry": "E1", "allowed_in": "Raman and infrared", "gruneisen_parameter": 1.29, "slope_cm-1_per_GPa": 5.8, "kinetic_energy_and_motion": "C 71%, Al 29%; stretches Al–C"}, {"frequency_cm-1": 805, "symmetry": "E2", "allowed_in": "Raman", "gruneisen_parameter": 1.29, "slope_cm-1_per_GPa": 5.8, "kinetic_energy_and_motion": "C 71%, Al 29%; stretches Al–C"}, {"frequency_cm-1": 835, "symmetry": "B1", "allowed_in": "neither Raman nor infrared", "gruneisen_parameter": 1.14, "slope_cm-1_per_GPa": 5.3, "kinetic_energy_and_motion": "C 83%, Al 16%; stretches Al–C"}, {"frequency_cm-1": 843, "symmetry": "A1", "allowed_in": "Raman and infrared", "gruneisen_parameter": 1.17, "slope_cm-1_per_GPa": 5.5, "kinetic_energy_and_motion": "C 82%, Al 18%; stretches Al–C"}, {"frequency_cm-1": 879, "symmetry": "B1", "allowed_in": "neither Raman nor infrared", "gruneisen_parameter": 1.17, "slope_cm-1_per_GPa": 5.7, "kinetic_energy_and_motion": "C 77%, Al 23%; stretches Al–C"}, {"frequency_cm-1": 896, "symmetry": "A1", "allowed_in": "Raman and infrared", "gruneisen_parameter": 1.11, "slope_cm-1_per_GPa": 5.5, "kinetic_energy_and_motion": "C 77%; stretches Al–C"}, {"frequency_cm-1": 913, "symmetry": "B1", "allowed_in": "neither Raman nor infrared", "gruneisen_parameter": 1.05, "slope_cm-1_per_GPa": 5.3, "kinetic_energy_and_motion": "C 76%, Si 20%; stretches Si–C and Al–C"}], "bulk_modulus_GPa": 180, "percent_change_of_axes_for_1_percent_of_volume": {"a": 0.32, "c": 0.36}}, "measured": ["Measured: bulk modulus 182 GPa (powder, 295 K, energy-dispersive synchrotron X-ray diffraction to 6 GPa)."], "structure": {"cell": {"a": 3.276, "c": 21.689}, "sites": [["Al", "2a", 0, 0, 0], ["Al", "2b", "1/3", "2/3", 0.0849], ["Al", "2b", "1/3", "2/3", 0.3035], ["Al", "2b", "1/3", "2/3", 0.8956], ["Si", "2a", 0, 0, 0.1858], ["C", "2a", 0, 0, 0.1], ["C", "2a", 0, 0, 0.3488], ["C", "2b", "1/3", "2/3", 0.2132], ["C", "2b", "1/3", "2/3", 0.9836]], "relaxed_in": "r²SCAN", "starting_structure": "a measured one from the Crystallography Open Database"}, "ground_state": {"method": "r²SCAN", "program": "dft", "energy_above_hull_meV_per_atom": 51, "magnetic_order": "none"}, "notes_on_the_results": {"notes": ["A separate calculation of its harmonic spectrum, by frozen waves, found no imaginary mode at its own wavevectors.", "The remaining notes are on the crystal's structure and ground state.", "Learned potentials relaxed some other structures of this formula and put them higher, and DFT didn't calculate them, so one may still be lower."]}, "run_times": {"this_property": ["r²SCAN relaxation in a fixed cell, 5 runs (18 atoms, 242 k-points): from 9 s (2 steps) to 14 s (3 steps) on 16 vCPUs (AMD EPYC), summing to 64 s.", "r²SCAN DFPT Γ-point phonons with their ground state, 3 runs (18 atoms, 128 k-points): 26 to 31 s each on 16 vCPUs (AMD EPYC), summing to 87 s.", "Together these used 40 vCPU-minutes."]}}